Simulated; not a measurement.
{"step": "Al(CH3)3* → Al(CH3)2* + CH3*", "covered_by": "CH2CHCH2*, 3 in the cell, or 3.3 a nm²", "face": "CoAl(110)", "about": "Part of a network of reactions for the thermal atomic layer deposition of CoAl on itself. The slab was cut from the crystal at rev-vdW-DF2's lattice (a = 2.839 Å), and is 6.2 Å thick, with its lowest 50% of atoms held and Al and Co outermost. It's the face that NiAl and RhAl have lowest in rev-vdW-DF2, and its surface energy is 5% above that of CoAl's own lowest, (210), at the middle of the film's range of chemical potentials. In rev-vdW-DF2's tests of this slab with Cl, CO and an adatom, a finer k-mesh than the energies' moved an energy of adsorption by up to 0.02 eV (0.8%), a wider cell (where the site was the same) by 0.006 eV (0.3%), and more held layers by 0.04 eV (1.9%), where the percentages are of those energies' mean size. The clean slab has no moment in rev-vdW-DF2, but r²SCAN+rVV10 has a magnetic state that is 41 meV an atom lower, which isn't used.", "method": "Plane-wave PAW DFT in our DFT code. rev-vdW-DF2 made the structures and vibrations, from starts that learned potentials proposed, and r²SCAN+rVV10, optB88-vdW and RPBE are single points on those structures. optB88-vdW is close kin to rev-vdW-DF2, so their agreement shows little. RPBE has no dispersion, so it binds large fragments too weakly, to the slab and to each other. A star marks what is adsorbed. Energies are electronic, with no zero-point energy unless they say so. PET-MAD ran with D3 dispersion. The slab is Al32Co32, with its lowest 32 atoms held, in a cell of 0.91 nm² by 25 Å, with a dipole correction. Its k-mesh is 2×2 shifted for structures and 3×3 shifted for energies, which are extrapolated from a Gaussian smearing of 0.2 eV. Each energy had a search for lower electronic states. rev-vdW-DF2's also tested for a magnet, and the other methods have spin only where it found one. In a bond or a structure the slab's atoms are marked (s) and the layer's (l), and z is from the slab's highest atom under the layer alone. Atoms count as bonded within 1.22 times the sum of their covalent radii plus 0.1 Å, and hollows of different stacking aren't told apart. Wavenumbers are with the slab held still, so by the reduced mass the stretch of a bond to one of its atoms is too low, by up to about half where that atom is much the lighter. The layer is held still too, so the stretch of a heavy atom's bond to one of its light atoms can be several times too low. The layer's copies are spectators, and whatever the equation names is added to them. Every structure has that same count, which stay whole on the slab but are arranged anew, and its energy is taken against the layer alone, as its own search arranged it, which needn't be the lowest way. What is added can squeeze the spectators into the rest of a small cell, which can cost more than on a wide face at this coverage. Only a metal atom that is added, bare or in a complex, may bond to spectators, and not if one of its ligands is their like. Any other bond to one counts as another species, and so as another step. Whether such a layer would form, or last at a process's temperature, isn't tested here. Each reactant and product is at its lowest found, in a cell of its own with the whole layer. But Al(CH3)3* was sought by landing the free molecule, so a lower form may lie behind a barrier. A path may pass through such a form, and the values still count from the given one.", "the_layer_alone_in_rev-vdW-DF2": {"copies_by_their_bonds": {"C to 1 Co (×3)": 2, "C to 1 Al and 1 Co; C to 1 Co (×2)": 1}}, "search": "The learned potential PET-MAD began 18 scans and 40 guesses with the bonds half made, and refined the lowest. DFT tried 5 of its lowest paths, and a lower one may exist. Moves between sites, of the spectators too, are taken to be faster than the step.", "known_errors": ["Against 15 barriers of small molecules on Ru, Rh, Ir and NiAl, derived from measurements (three are those of functionals that match molecular beams, one of them RPBE), the mean absolute error was 0.41 eV (46% of the mean size) in rev-vdW-DF2, 0.50 (55%) in r²SCAN+rVV10, 0.35 (39%) in optB88-vdW and 0.16 (18%) in RPBE. On average rev-vdW-DF2 put the 7 from the gas 0.56 eV (77%) too low, the 5 splittings on the surface 0.29 eV (31%) too low and the 3 recombinations 0.28 eV (22%) too high. In rev-vdW-DF2, 29 differences between them of over 0.2 eV (0.87 on average) were 58% off, and 86% had the right sign. So rev-vdW-DF2 missed our pass mark (0.2 eV and 25%, with differences under 50% off and 85% right in sign). RPBE met it. Trends between faces are barely tested. No measured case had a halogen, a precursor or a large ligand, or was on Mo or a silicide.", "In all 26 whole reactions that were checked against tabulated enthalpies (of metal halides, carbonyls and RuO₄), all four methods put the way from the gaseous precursor to the film too far uphill, by a mean 1.6 to 1.9 eV a molecule (47% to 57% of the mean size). Their spread doesn't show this error, and how it's shared among the steps is unknown.", "That check is of clean faces. Among spectators only two values were checked, water's binding among O on Ru and CO's barrier to burning among O on Rh (with 0.44 of a layer, against the measured 0.5), and the mean absolute error was 0.18 eV (20% of the mean size) in rev-vdW-DF2, 0.33 (37%) in r²SCAN+rVV10, 0.18 (21%) in optB88-vdW and 0.27 (30%) in RPBE. These are too few for a pass.", "A lower arrangement may exist. A fragment that is no step's reactant has seldom had such a start.", "Of 161 random states and tops on covered faces, a search twice as long from another seed found one lower by over 0.1 eV for 29 (18%), by 1.12 eV at most, and only a higher one for 25. It found one for 1 of the 2 that had none.", "In 14 random cases with no spin in the narrower cells, VASP's r²SCAN+rVV10 gave the saddles' heights over their two ends within 0.008 eV of this program's on average (1.0% of their mean size), and 0.04 eV at worst."], "outcome": "On the lowest proposed path DFT couldn't converge this step's saddle, so the barrier is only an estimate, which may be too high or too low. The top is no stationary point: DFT relaxed it with its reacting coordinates held where PET-MAD's path was highest, and with springs on any other bond within the adsorbate that was about to part. ", "top_above_the_reactants_eV": {"clean": {"rev-vdW-DF2": 0.06, "r²SCAN+rVV10": 0.08, "optB88-vdW": 0.08, "RPBE": 0.09}}, "top_above_the_free_molecule_eV": {"clean": {"rev-vdW-DF2": -1.27, "r²SCAN+rVV10": -1.62, "optB88-vdW": -1.12, "RPBE": -0.09}}, "top_above_the_products_eV": {"clean": {"rev-vdW-DF2": 0.65, "r²SCAN+rVV10": 0.57, "optB88-vdW": 0.67, "RPBE": 0.78}}, "reaction_energy_eV": {"covered": {"rev-vdW-DF2": -0.93, "r²SCAN+rVV10": -1.01, "optB88-vdW": -0.92, "RPBE": -1.14, "range": "0.22 eV, 22% of their mean size (0.09 eV without RPBE)", "signs": "agree"}, "clean": {"rev-vdW-DF2": -0.59, "r²SCAN+rVV10": -0.49, "optB88-vdW": -0.59, "RPBE": -0.69}}, "entrance": "PET-MAD pressed the molecule through the layer onto the slab and lifted it off in several ways, and DFT relaxed only the highest point of the lowest one or two, with the height of its centre held and springs that keep its bonds from stretching far, which can raise it. A point whose layer then moved by over 0.8 Å is passed over, so the easiest way in may be lower. It lay 4.3 Å from the slab, and at -0.36 eV against the free molecule in rev-vdW-DF2. So no clear barrier over the gas was seen, but the potential may hide one further in. The layer moved by up to 0.5 Å in that relaxation, so a point further in may lie higher.", "in_rev-vdW-DF2": {"apart": {"Al(CH3)3*": "Al to 2 Al and 2 Co; C to 1 Co", "Al(CH3)2*": "Al to 2 Al and 1 Co", "CH3*": "C to 1 Al and 2 Co"}, "at_the_top": {"bonds_to_the_slab_Å": {"Al1–Co(s)": [2.48, 2.73], "Al1–Al(s)": [2.99, 3.1], "C6–Co(s)": [2.03]}, "own_bonds_Å": {"Al1–C2": 2.02, "Al1–C10": 2.02}, "bader_charge_e": 0.28, "bader_charges_e": {"Al1": 2.07, "C2": -0.65, "C6": -0.24, "C10": -0.65}, "work_function_eV": {"the_layer_alone": 4.0, "with_it": 4.31}, "wavenumbers_cm-1": "120 138 155 172 184 206 220 251 270 282 328 361 412 532 549 596 607 639 654 702 730 1156 1168 1190 1388 1391 1406 1416 1424 1427 2908 2911 2930 2963 2970 2974 3037 3042 3067", "to_the_nearest_spectators_Å": ["Al1–C(l) 2.18", "Al1–H(l) 2.02", "H9–H(l) 1.77", "H7–H(l) 1.79"], "structure_Å": "Al1 0.00 0.00 2.13; C2 -1.17 0.58 3.68; H3 -0.50 0.40 4.54; H4 -1.58 1.59 3.82; H5 -2.00 -0.13 3.80; C6 -2.46 -2.96 1.92; H7 -3.44 -3.23 2.33; H8 -2.21 -1.97 2.33; H9 -1.73 -3.64 2.40; C10 0.75 -1.57 3.17; H11 -0.15 -1.99 3.64; H12 1.24 -2.38 2.63; H13 1.42 -1.27 4.00; Al(s) -1.30 1.47 -0.13; Al(s) 1.95 -0.84 -0.13; Co(s) -0.47 -0.79 -0.16; Co(s) 1.16 1.46 0.14; Co(s) -2.14 -3.13 -0.07; C(l) 1.31 1.75 2.18; H(l) 1.53 1.00 2.98; H(l) -0.24 -4.57 2.21; H(l) -5.21 -3.35 2.06"}}, "notes": ["In RPBE the reactant lies above the free molecule at this structure, so barriers and rates from that state mean little there."], "doubts": ["Some of these results are doubtful; see the notes after them."], "notes_on_the_results": {"doubts": ["In rev-vdW-DF2 1 of 4 starts of Al(CH3)3* on the clean face didn't stay as they were. The lowest of those became Al(CH3)2* + CH3*, 0.58 eV below the given state, which may be short-lived.", "On PET-MAD 50 of 112 starts of Al(CH3)3* on the clean face broke up, so it may split as it lands. Its state is only the lowest that stayed whole.", "In rev-vdW-DF2 3 of 5 starts of Al(CH3)2* on the clean face didn't stay as they were. The lowest of those became Al(CH3)* + CH3*, 0.47 eV below the given state, which may be short-lived."]}, "run_times": ["a search for a fragment's layers with the learned potential PET-MAD (128 atoms): 2,204 s on 16 vCPUs (AMD EPYC).", "anneals by molecular dynamics, and relaxations with a learned potential, and not DFT (88 atoms): 140 s on one shared H100.", "relaxations with a learned potential, and not DFT (88 atoms): 2 s on one shared H100.", "rev-vdW-DF2 relaxation of a slab in our DFT code, 4 runs (88 atoms): 90 to 140 s each on 16 vCPUs (AMD EPYC).", "rev-vdW-DF2 single point on a slab in our DFT code, with a search for lower electronic states, 3 runs (88 to 101 atoms): 59 to 2,775 s each on 16 vCPUs (AMD EPYC, Intel Xeon).", "a search for a fragment's poses with the learned potential PET-MAD (77 atoms): 1,484 s on 16 vCPUs (AMD EPYC).", "a search for a step's saddles with the learned potential PET-MAD, 2 runs (77 to 101 atoms): 1,055 to 3,092 s each on 16 vCPUs (AMD EPYC, Intel Xeon).", "a search for a fragment's poses among spectators with the learned potential PET-MAD (101 atoms): 1,104 s on 16 vCPUs (Intel Xeon).", "rev-vdW-DF2 search for a saddle and its ends in our DFT code, with the learned potential PET-MAD choosing the steps (101 atoms): 3,187 s on 16 vCPUs (Intel Xeon).", "r²SCAN+rVV10 single point on a slab in our DFT code, with a search for lower electronic states, 2 runs (88 to 101 atoms): 88 to 133 s each on 16 vCPUs (AMD EPYC).", "optB88-vdW single point on a slab in our DFT code, with a search for lower electronic states, 2 runs (88 to 101 atoms): 35 to 56 s each on 16 vCPUs (AMD EPYC).", "RPBE single point on a slab in our DFT code, with a search for lower electronic states, 2 runs (88 to 101 atoms): 33 to 52 s each on 16 vCPUs (AMD EPYC, Intel Xeon).", "rev-vdW-DF2 force constants of an adsorbate by finite differences in our DFT code, 3 runs (101 atoms): 276 to 731 s each on 16 vCPUs (AMD EPYC, Intel Xeon)."]}